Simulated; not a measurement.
{"formula": "V5RhSi2", "space_group": "P-4m2", "property": "phonon-limited electrical resistivity", "method": {"name": "Harmonic phonons and their coupling to the electrons by linear response in r²SCAN, without spin–orbit coupling, and then the Boltzmann equation, whose result our own script scales to the converged plasma energy", "program": "dft", "known_error": "In our tests it gave 0.35 to 1.6 times the measured resistivities of 37 compounds, and typically 0.85 times."}, "notes": ["The mesh of phonons stands for a supercell 14 Å wide. The electrons' smearing of 0.4 eV, with which the phonons were calculated, can hide a weak charge-density wave. For the sums over the Fermi surface, the phonons and their coupling were interpolated onto a much denser mesh.", "The resistivity that is given without an axis is the inverse of the conductivity's mean over directions, the mean free path is a mean too, and the plasma energy a root mean square.", "In our tests on 20 superconductors, λ in r²SCAN was typically 1.5 times the value inferred from experiment."], "caution": "Some of these results are doubtful; see the notes after them.", "values": {"resistivity_300K_microohm_cm": 42, "resistivity_by_axis_300K_microohm_cm": {"a": 43, "c": 40}, "resistivity_rise_300K_percent_per_K": 0.4, "resistivity_77K_microohm_cm": 3.4, "resistivity_of_8nm_wire_along_best_of_three_axes_300K_microohm_cm": 54, "current_weighted_mean_free_path_300K_nm": 2.8, "drude_lifetime_300K_fs": 7.8, "electronic_thermal_conductivity_by_wiedemann_franz_300K_W_per_m_K": 17, "plasma_energy_eV": 3.9, "plasma_energy_by_axis_eV": {"a": 3.9, "c": 3.9}, "root_mean_square_fermi_speed_1e6_m_per_s": 0.33, "states_of_both_spins_at_fermi_level_per_eV_per_atom": 0.69, "electron_phonon_coupling_lambda": 0.57, "transport_electron_phonon_coupling": 0.59, "phonon_energy_below_which_half_of_the_transport_coupling_lies_meV": 29, "phonon_energy_below_which_half_of_the_resistivity_at_77K_lies_meV": 24}, "structure": {"cell": {"a": 4.643, "c": 4.729}, "sites": [["V", "1a", 0, 0, 0], ["V", "4k", 0.2519, 0.5, 0.2463], ["Rh", "1d", 0, 0, 0.5], ["Si", "2g", 0, 0.5, 0.7578]], "relaxed_in": "r²SCAN", "starting_structure": "a guess, made by putting other elements into another crystal's structure, and relaxing or resizing it with learned potentials"}, "ground_state": {"method": "r²SCAN", "program": "dft", "energy_above_hull_meV_per_atom": 0, "magnetic_order": "none"}, "notes_on_the_results": {"notes": ["In μΩ cm, the resistivity is 1207 times the transport coupling, λ_tr, over the square of the plasma energy in eV, times 0.90 for how fully 300 K excites the phonons, and times 0.98 for the rest: the current favours the states that scatter least, and the bands change within kT of the Fermi level. The rise with temperature and the value at 77 K are by Ziman's formula, which at 77 K lay 10 to 80% above the full Boltzmann equation in our tests.", "The mean free path is so short that a real crystal's resistivity would begin to saturate, below the value given. The wire is a square one along c, the best of three directions at right angles, whose walls scatter every electron diffusely. Wires in other directions may differ: in our two tests on cubic metals, they gave up to 7% more in NiAl, and about twice as much in ReO₃.", "The mean free path isn't scaled to the converged plasma energy, and its convergence with the mesh for the Fermi surface wasn't checked. With an eighth of the points on the mesh for the Fermi surface, the resistivity comes out within 1%, and the wire's differs by 1%. The full mesh's density of states is within 3% of the converged one. The phonons' own mesh wasn't refined. The phonons were calculated directly at none of the wavevectors that would double the primitive cell, so an instability there could be missed."]}, "run_times": {"this_property": ["r²SCAN single point, 2 runs (8 atoms): 6 s (5×5×5 k-mesh) and 19 s (864 k-points) on 4 vCPUs (Intel Xeon).", "r²SCAN relaxation (8 atoms, 360 k-points, 2 steps): 14 s on 4 vCPUs (Intel Xeon).", "r²SCAN DFPT electron–phonon coupling with its ground state, Boltzmann resistivity and Eliashberg equations (8 atoms, 6×6×6 k-mesh, 3×3×3 q-mesh, 18×18×18 fine k- and q-mesh): 8.3 min on 60 vCPUs (Intel Xeon).", "Together these used 8.3 vCPU-hours."]}}